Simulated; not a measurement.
{"formula": "PrAuBi2", "space_group": "P4/nmm", "property": "Mössbauer parameters", "of": {"nucleus": "197Au"}, "method": {"name": "r²SCAN+rVV10", "program": "our DFT code", "known_error": "Those of linear gold(I) were 11 to 38% too small, and those of square-planar gold(III) up to 1.9 mm/s off, most of all where the measured one is near zero."}, "notes": ["Spin–orbit coupling is left out, which can move the gradients at and beside Au and Bi. In our tests it moved some heavy elements' by next to nothing, and Bi's in Bi₂Se₃ by over half.", "The remaining notes are on the crystal's structure and ground state.", "Pr is calculated as trivalent, with its 4f electrons held in the core, so their moment and levels are left out. Its PAW file is pslibrary's, regenerated with an added f projector that was set by agreement with VASP.", "The ground state's values with spin–orbit coupling are our DFT code's without it, plus the changes that VASP finds in r²SCAN, since our DFT code can't add it with our PAW files that hold 4f electrons in the core."], "values": {"sites": {"Au": {"isomer_shift_mm_per_s": null, "quadrupole_splitting_mm_per_s": -0.35, "Vzz_1e21_V_per_m2": -3.34, "asymmetry": 0, "Vzz_axis": "along c"}}}, "structure": {"origin_choice": 2, "cell": {"a": 4.633, "c": 10.088}, "sites": [["Pr", "2c", 0.25, 0.25, 0.238], ["Au", "2a", 0.75, 0.25, 0], ["Bi", "2b", 0.75, 0.25, 0.5], ["Bi", "2c", 0.25, 0.25, 0.8166]], "relaxed_in": "r²SCAN+rVV10", "starting_structure": "a calculated one from the Materials Project"}, "ground_state": {"method": "r²SCAN+rVV10", "program": "our DFT code", "energy_above_hull_meV_per_atom": 52, "magnetic_order_without_4f_moments": "none"}, "notes_on_the_results": {"notes": ["The parameters are for atoms at rest. Velocities are for the γ ray of 77.3 keV. The splitting has the sign of eQVzz, for the ground level's tabulated quadrupole moment Q of +547 mb (Stone, IAEA, INDC(NDS)-0833, 2021).", "At Au the isomer shift comes out as +1.66 mm/s.", "By Löwdin's projections in our DFT code, Au's d orbitals hold 9.71 electrons, and dxy + dx²−y² − (dxz + dyz)/2 − dz² is +0.03, with z along the axis of Vzz. These counts move charge from anions to cations, so they compare only between sites with like neighbours, and to about 0.03 electron. A positive imbalance makes Vzz more positive, but uneven p orbitals, which aren't counted, often outweigh it.", "The isomer shift is against a source in Pt, from the density at the nucleus by a straight line that is fitted to the measured shifts of 12 sites. It misses those by nearly a fifth of their range, so the shift isn't given as a value. Any hyperfine field from the 4f moments of Pr is left out."]}, "run_times": {"this_property": ["Our DFT code, r²SCAN+rVV10 single point with electric field gradients (8 atoms, 1,800 k-points): 95 s on 4 vCPUs (Intel Xeon).", "Our DFT code, r²SCAN+rVV10 single point with electric field gradients on a coarser k-mesh as a check (8 atoms, 968 k-points): 27 s on 4 vCPUs (Intel Xeon).", "Our DFT code, r²SCAN+rVV10 single point (8 atoms, 432 k-points): 37 s on 4 vCPUs (AMD EPYC).", "Together these used 11 vCPU-minutes."]}}